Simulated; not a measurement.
{"step": "SiClF3* → SiClF2* + F*", "face": "IrSi(011)", "about": "Part of a network of reactions for the thermal atomic layer deposition of IrSi on itself. The slab was cut from the crystal at rev-vdW-DF2's lattice (a = 5.556, b = 3.295, c = 6.265 Å), and is 7.4 Å thick, with its lowest 50% of atoms held and Si outermost. In rev-vdW-DF2 it had the lowest surface energy, by only 1 to 3%, of 38 endings of 9 low-index faces that aren't polar, each in its smallest cell, at chemical potentials midway between those of the film's equilibria with its two neighbouring solids. In rev-vdW-DF2's tests of this slab with Cl, CO and an adatom, a finer k-mesh than the energies' moved an energy of adsorption by up to 0.03 eV (1.6%), and more held layers by 0.07 eV (4.1%), where the percentages are of those energies' mean size.", "method": "Plane-wave PAW DFT in our DFT code. rev-vdW-DF2 made the structures and vibrations, from starts that learned potentials proposed, and r²SCAN+rVV10, optB88-vdW and RPBE are single points on those structures. optB88-vdW is close kin to rev-vdW-DF2, so their agreement shows little, and RPBE has no dispersion, so it binds large fragments too weakly. A star marks what is adsorbed. Each fragment is alone in its cell on a clean face, where a film that grows is crowded and rough. Energies are electronic, with no zero-point energy unless they say so. The slab is Ir48Si48, with its lowest 48 atoms held, in a cell of 1.57 nm² by 25 Å, with a dipole correction. Its k-mesh is 2×2 shifted for structures and 2×2 shifted for energies, which are extrapolated from a Gaussian smearing of 0.2 eV. Each energy had a search for lower electronic states. rev-vdW-DF2's also tested for a magnet, and the other methods have spin only where it found one. Wavenumbers are with the slab held still, so by the reduced mass the stretch of a bond to one of its atoms is too low, by up to about half where that atom is much the lighter. Reactants and products are each at their lowest found, and apart, from runs that aren't among those timed here. For a metal complex that any cycle doses, a whole silane, H2, O2, O3 and N2O, that is only among the forms in which it lands from the gas. Free molecules and solids were relaxed in rev-vdW-DF2 too, in cells and meshes of their own, and each method has one cutoff for them and the slab. Atoms count as bonded within 1.22 times the sum of their covalent radii plus 0.1 Å, and hollows of different stacking aren't told apart.", "search": "The learned potential PET-MAD began 18 scans and 40 guesses with the bonds half made, and refined the lowest, which it also tried at 24 other places. Another learned potential climbed from 32 copies of the lowest tops. DFT tried 4 of the lowest paths, and a lower one may exist. Moves between sites and conformers are taken to be faster than the step. One calculator jumped between all these structures, which is the likely cause of any warning on its trajectory's energy.", "known_errors": ["Against 15 barriers of small molecules on Ru, Rh, Ir and NiAl, derived from measurements (three are those of functionals that match molecular beams, one of them RPBE), the mean absolute error was 0.41 eV (46% of the mean size) in rev-vdW-DF2, 0.50 (55%) in r²SCAN+rVV10, 0.35 (39%) in optB88-vdW and 0.16 (18%) in RPBE. On average rev-vdW-DF2 put the 7 from the gas 0.56 eV (77%) too low, the 5 splittings on the surface 0.29 eV (31%) too low and the 3 recombinations 0.28 eV (22%) too high. In rev-vdW-DF2, 29 differences between them of over 0.2 eV (0.87 on average) were 58% off, and 86% had the right sign. So rev-vdW-DF2 missed our pass mark (0.2 eV and 25%, with differences under 50% off and 85% right in sign). RPBE met it. Trends between faces are barely tested. No measured case had a halogen, a precursor or a large ligand, or was on Mo or a silicide.", "A random 162 steps were searched again on PET-MAD alone, about three times as hard and from another seed. In rev-vdW-DF2 its top was over 0.1 eV lower (about 14% of a typical barrier) in 24, and that much higher in 11. Only 10 of the lower ones were converged saddles that lead to the products, and those were at most 0.5 eV lower.", "As a test of the program alone, VASP made r²SCAN+rVV10 single points on the same structures for 1099 steps of smaller fragments without spin. Its barriers differed from our DFT code's by a mean 0.004 eV (0.6% of their mean size), and by at most 0.03."], "outcome": "The top is a saddle that was converged on DFT's forces, with a negative curvature along its mode. DFT relaxations from its two sides gave the structures before and after it. Those could stop at 0.05 eV/Å, so either may be a shelf and no true minimum.", "top_above_the_reactants_eV": {"rev-vdW-DF2": 0.65, "r²SCAN+rVV10": 0.61, "optB88-vdW": 0.71, "RPBE": 1.01, "range": "0.40 eV, 54% of their mean size (0.10 eV without RPBE)"}, "top_above_the_free_molecule_eV": {"rev-vdW-DF2": 0.35, "r²SCAN+rVV10": 0.22, "optB88-vdW": 0.32, "RPBE": 1.18, "range": "0.96 eV, 186% of their mean size (0.13 eV without RPBE)", "signs": "agree"}, "reaction_energy_eV": {"rev-vdW-DF2": -1.44, "r²SCAN+rVV10": -1.67, "optB88-vdW": -1.32, "RPBE": -1.13, "range": "0.54 eV, 39% of their mean size (0.35 eV without RPBE)", "signs": "agree"}, "rates": {"about": "By transition-state theory, at kT/h over the highest in free energy of the top and the two sides, with no tunnelling, diffusion or count of equivalent paths. Where two fragments meet, a constant is per site, and is to be multiplied by both coverages. The adsorbate's atoms vibrate harmonically on a rigid slab, with imaginary modes and those under 50 cm⁻¹ raised to that, which understates the entropy of what is loosely bound.", "°C": [200, 300, 400], "forward": {"rev-vdW-DF2_zero_point_change_to_the_top_eV": -0.03, "rev-vdW-DF2_prefactor_over_the_top_at_300_°C_per_s": "6.6e+11", "log10_rate_constant_per_s": {"rev-vdW-DF2": [5.2, 6.3, 7.2], "r²SCAN+rVV10": [5.6, 6.7, 7.5], "optB88-vdW": [4.5, 5.8, 6.7], "RPBE": [1.4, 3.2, 4.5], "range": [4.2, 3.5, 3.0], "range_without_RPBE": [1.1, 0.9, 0.8]}}, "backward": {"rev-vdW-DF2_zero_point_change_to_the_top_eV": 0.0, "rev-vdW-DF2_prefactor_over_the_top_at_300_°C_per_s": "7.8e+12", "log10_rate_constant_per_s": {"rev-vdW-DF2": [-9.4, -5.5, -2.7], "r²SCAN+rVV10": [-11.4, -7.1, -4.1], "optB88-vdW": [-8.7, -4.9, -2.3], "RPBE": [-9.9, -5.9, -3.1], "range": [2.7, 2.2, 1.8], "range_without_RPBE": [2.7, 2.2, 1.8]}}, "from_the_gas": {"about": "Of an ideal gas that is trapped at every collision, and then either leaves or takes this step, on 15 sites a nm².", "collisions_per_site_and_s_at_10_Pa": [7400.0, 6700.0, 6200.0], "log10_chance_per_collision": {"rev-vdW-DF2": [-7.8, -7.0, -6.4], "r²SCAN+rVV10": [-6.4, -5.8, -5.4], "optB88-vdW": [-7.5, -6.7, -6.1], "RPBE": [-16.6, -14.2, -12.6], "range": [10.2, 8.4, 7.2], "range_without_RPBE": [1.4, 1.2, 1.0]}}}, "in_rev-vdW-DF2": {"apart": {"SiClF3*": "no bond to the slab", "F*": "F to 1 Si", "SiClF2*": "Si to 1 Ir; Cl to 1 Si"}, "along_the_path": {"before": {"eV_against_the_top_on_the_structures_mesh": -0.62, "parting_Si2–F3_Å": 1.58, "bonded": "no bond to the slab"}, "top": {"eV_against_the_top_on_the_structures_mesh": 0.0, "parting_Si2–F3_Å": 1.7, "bonded": "F to 1 Si"}, "after": {"eV_against_the_top_on_the_structures_mesh": -1.96, "parting_Si2–F3_Å": 3.08, "bonded": "Si to 1 Ir; F to 1 Si"}}, "at_the_top": {"bonds_to_the_slab_Å": {"F3–Si(s)": [2.0]}, "own_bonds_Å": {"F1–Si2": 1.6, "Si2–F3": 1.7, "Si2–F4": 1.6, "Si2–Cl5": 2.06}, "bader_charge_e": -0.32, "bader_charges_e": {"F1": -0.83, "Si2": 2.98, "F3": -0.9, "F4": -0.86, "Cl5": -0.71}, "work_function_eV": {"clean": 4.95, "with_it": 5.19}, "largest_move_of_a_slab_atom_Å": 0.17, "wavenumbers_cm-1": "123i 30 52 57 72 118 164 184 271 332 400 477 618 823 858", "structure_Å": "F1 0.00 0.00 3.99; Si2 0.35 0.14 2.43; F3 -1.18 -0.47 1.99; F4 0.65 1.71 2.42; Cl5 1.88 -1.23 2.36; Si(s) -1.42 -0.58 0.01"}}, "notes": ["SiClF3* is taken as it lands from the gas, with no full bond from its Si to the slab. A form with one may be much lower, and may be the one in which it lands on another face.", "In RPBE the reactant lies above the free molecule at this structure, so that method's rates here mean little."], "run_times": ["a search for a fragment's poses with the learned potential PET-MAD (101 atoms): 517 s on 16 vCPUs (Intel Xeon).", "a search for a step's saddles with the learned potential PET-MAD (101 atoms): 1,346 s on 16 vCPUs (Intel Xeon).", "rev-vdW-DF2 search for a saddle and its ends in our DFT code, with the learned potential PET-MAD choosing the steps, 2 runs (101 atoms): 1,518 to 2,157 s each on 16 vCPUs (AMD EPYC, Intel Xeon).", "rev-vdW-DF2 relaxation of a slab in our DFT code (96 atoms): 55 s on 16 vCPUs (AMD EPYC).", "rev-vdW-DF2 single point on a slab in our DFT code, with a search for lower electronic states, 3 runs (96 to 101 atoms): 29 to 369 s each on 16 vCPUs (AMD EPYC, Intel Xeon).", "r²SCAN+rVV10 single point on a slab in our DFT code, with a search for lower electronic states, 2 runs (96 to 101 atoms): 116 to 204 s each on 16 vCPUs (AMD EPYC).", "optB88-vdW single point on a slab in our DFT code, with a search for lower electronic states, 2 runs (96 to 101 atoms): 31 to 48 s each on 16 vCPUs (AMD EPYC).", "RPBE single point on a slab in our DFT code, with a search for lower electronic states, 2 runs (96 to 101 atoms): 21 to 30 s each on 16 vCPUs (AMD EPYC).", "searches for saddles and their ends with a learned potential, and not DFT (101 atoms): 30 s on one shared H100.", "rev-vdW-DF2 force constants of an adsorbate by finite differences in our DFT code (101 atoms): 952 s on 16 vCPUs (Intel Xeon)."]}